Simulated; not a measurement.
{"formula": "BaHgSe2", "space_group": "Pmc2_1", "property": "an insulator's quasiparticle gap, with spin–orbit coupling", "method": {"name": "G₀W₀ with spin–orbit coupling, starting from the crystal as relaxed in r²SCAN+rVV10", "program": "dft", "run_in": "G₀W₀ with spin–orbit coupling", "as_run": ["G₀W₀ from r²SCAN, by the DFT code, on the structure that r²SCAN+rVV10 relaxed in the DFT code, with the screening's full dependence on frequency and without phonons. Each band edge is then moved as spin–orbit coupling moves it in r²SCAN."], "by_quantity": ["band gap, least direct gap: G₀W₀ from r²SCAN, plus r²SCAN's shift by spin–orbit coupling"], "in_general": "One step of many-body perturbation theory corrects the band edges, usually r²SCAN's. With elements beyond Ni, each then moves as spin–orbit coupling moves it in r²SCAN. Excitons and phonons are left out. On 23 heavy-atom crystals it missed measured gaps by 0.2 eV on average and 0.9 at worst, mostly too wide. Beyond those, CsF's was 0.8 too narrow. Copper's filled d levels make gaps about 1 eV too narrow, probably partly because our basis is incomplete. The DFT code calculates the quasiparticle levels, and r²SCAN's with and without the coupling. Our own scripts extrapolate the first in plane waves and k-points, interpolate them onto the crystal's denser bands, and add the coupling's effect.", "caveats": ["No parameter was fitted to measurement, but r²SCAN is G₀W₀'s usual start here because it came nearest to measured gaps in tests, which may have included this crystal."]}, "notes": ["G₀W₀ from r²SCAN, by the DFT code, on the structure that r²SCAN+rVV10 relaxed in the DFT code, with the screening's full dependence on frequency and without phonons. Each band edge is then moved as spin–orbit coupling moves it in r²SCAN."], "caution": "Some of these results are doubtful; see the notes after them.", "structure": {"cell": {"a": 4.374, "b": 14.906, "c": 7.608}, "sites": [["Ba", "2a", 0, 0.1012, 0], ["Ba", "2a", 0, 0.3916, 0.3201], ["Hg", "2b", 0.5, 0.1433, 0.5066], ["Hg", "2b", 0.5, 0.3515, 0.8395], ["Se", "2a", 0, 0.2263, 0.621], ["Se", "2b", 0.5, 0.0164, 0.2755], ["Se", "2b", 0.5, 0.2603, 0.1116], ["Se", "2b", 0.5, 0.4701, 0.6113]], "relaxed_in": "r²SCAN+rVV10", "starting_structure": "a measured one from the Crystallography Open Database"}, "values": {"band_gap_by_G₀W₀_plus_r²SCAN's_shift_by_spin–orbit_coupling_in_eV": 1.79, "least_direct_gap_by_G₀W₀_plus_r²SCAN's_shift_by_spin–orbit_coupling_in_eV": 1.84, "excess_of_the_least_direct_gap_over_the_band_gap_by_G₀W₀_plus_r²SCAN's_shift_by_spin–orbit_coupling_in_eV": 0.05}, "notes_on_the_results": {"notes": ["Band gap in G₀W₀, with spin–orbit coupling: 1.79 eV, indirect, from a point near k = (0.06, 0, 0) to the zone-boundary point k = (0, 0.5, 0). At their nearest, the two edges' k-points lie 0.23 Å⁻¹ apart. The least direct gap is 1.84 eV, at the zone-boundary point k = (0, 0.5, 0). Here k is in the reciprocal axes of the conventional cell. Without the coupling the band gap is 1.87 eV. The steps and the error that follow are of that gap.", "In r²SCAN without rVV10, G₀W₀'s two edge states lie 1.18 eV apart. With bare exact exchange in place of r²SCAN's exchange and correlation they would lie 6.1 eV apart, so screening takes back 4.2 eV. The quasiparticles' weights Z are 0.76 at the top and 0.78 at the bottom.", "Convergence: 18 k-points, with the screening and the empty bands cut off at 100 eV, give an unconverged 1.86 eV. Extrapolating the mesh, from 6 and 18 points, changes that by 0.00 eV. Extrapolating the basis, by runs with harder PAW files and cutoffs of up to 260 eV on a coarser mesh, and by a remainder that is fitted to higher cutoffs in small cells, changes it by +0.02 eV. An edge lies between the mesh's points, where the correction is interpolated. The numerical error is about ±0.07 eV, mostly from the basis."], "on_the_method": {"caveats": ["An edge lies between the mesh's points, where the correction is interpolated. The numerical error is about ±0.07 eV, mostly from the basis."], "uncertainty_of_the_calculation": {"band gap": "0.07 eV"}}}, "run_times": {"this_calculation": ["G₀W₀@r²SCAN quasiparticle energies with their ground state, 3 runs (16 atoms): from 33 s (2 k-points, 1,251 bands, 100 eV screening cutoff) to 3.4 min (6 k-points, 1,251 bands, 100 eV screening cutoff) on 4 vCPUs, summing to 5.1 min.", "G₀W₀@r²SCAN quasiparticle energies with their ground state, 2 runs (16 atoms): 62 s (2 k-points, 2,512 bands, 165 eV screening cutoff) and 2.8 min (18 k-points, 1,251 bands, 100 eV screening cutoff) on 16 vCPUs (Intel Xeon).", "G₀W₀@r²SCAN quasiparticle energies with their ground state (16 atoms, 2 k-points, 4,847 bands, 260 eV screening cutoff): 55 s on 60 vCPUs (AMD EPYC).", "r²SCAN+rVV10 single point with band energies, 2 runs (16 atoms, 24 k-points): 15 s (bands at 2 k-points) and 18 s (bands at 7 k-points) on 4 vCPUs (AMD EPYC).", "r²SCAN single point, 2 runs (16 atoms): 19 s (24 k-points) and 53 s (80 k-points) on 4 vCPUs (AMD EPYC).", "r²SCAN single point with band energies (16 atoms, 24 k-points, bands at 44 k-points): 22 s on 16 vCPUs (Intel Xeon).", "r²SCAN single point with band energies, 3 runs (16 atoms, 24 k-points): from 17 s (bands at 2 k-points) to 26 s (bands at 8 k-points) on 4 vCPUs (AMD EPYC), summing to 65 s.", "r²SCAN+SOC single point with band energies (16 atoms, 24 k-points, with a search for the band edges over many further k-points): 49 s on 16 vCPUs (Intel Xeon).", "Together these used 2.8 vCPU-hours."]}}